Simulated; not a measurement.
{"formula": "NaSi3BO8", "space_group": "P-1", "property": "relaxed structure and ground state", "method": {"name": "rev-vdW-DF2", "program": "VASP 6.6.1", "in_general": "The crystal is relaxed with density functional theory in VASP, a plane-wave PAW code, using rev-vdW-DF2, a nonlocal van der Waals functional, with spin. DFT starts from a learned potential's guess (PET-MAD or PET-OMat) where that lies near the starting structure, and from the starting structure too where the guess goes far. A few collinear magnetic orders are tried wherever a moment survives, and the relaxation keeps the starting symmetry unless such an order lowers it. All this is at 0 K, for perfectly ordered crystals, without zero-point energy, spin–orbit coupling or a Hubbard U. VASP gives the energies, forces and stresses, and our own optimiser moves the atoms and the cell, with the stress corrected for the finite cutoff."}, "structure": {"cell": {"a": 6.852, "b": 7.215, "c": 7.475, "alpha": 115.58, "beta": 100.7, "gamma": 106.83}, "sites": [["Na", "2i", 0.1317, 0.2636, 0.2477], ["Si", "2i", 0.2091, 0.8161, 0.1964], ["Si", "2i", 0.3204, 0.8017, 0.6008], ["Si", "2i", 0.3539, 0.5443, 0.8177], ["B", "2i", 0.222, 0.1723, 0.852], ["O", "2i", 0.0041, 0.1419, 0.8725], ["O", "2i", 0.2024, 0.7062, 0.3479], ["O", "2i", 0.2136, 0.9414, 0.7524], ["O", "2i", 0.2333, 0.6493, 0.98], ["O", "2i", 0.2707, 0.2752, 0.7266], ["O", "2i", 0.2752, 0.5672, 0.607], ["O", "2i", 0.3824, 0.3134, 0.0744], ["O", "2i", 0.4165, 0.0642, 0.3274]], "relaxed_in": "rev-vdW-DF2", "starting_structure": "a measured one from the Crystallography Open Database", "before_relaxation": {"space_group": "P-1", "cell": {"a": 6.808, "b": 7.206, "c": 7.439, "alpha": 115.3, "beta": 100.71, "gamma": 106.94}, "sites": [["Na", "2i", 0.133, 0.2657, 0.2507], ["Si", "2i", 0.2097, 0.8155, 0.1962], ["Si", "2i", 0.3203, 0.8046, 0.601], ["Si", "2i", 0.3544, 0.5492, 0.8202], ["B", "2i", 0.2215, 0.1737, 0.8505], ["O", "2i", 0.0037, 0.144, 0.8714], ["O", "2i", 0.206, 0.7088, 0.3492], ["O", "2i", 0.2116, 0.9438, 0.746], ["O", "2i", 0.2336, 0.651, 0.9812], ["O", "2i", 0.2733, 0.2833, 0.7303], ["O", "2i", 0.2757, 0.5744, 0.6118], ["O", "2i", 0.3829, 0.309, 0.0718], ["O", "2i", 0.4171, 0.0601, 0.3241]]}}, "values": {"volume_Å3_per_atom": 11.45, "density_g_per_cm3": 2.75, "formation_energy_eV_per_atom": -2.745, "band_gap_eV": 5.17, "least_direct_gap_eV": 5.28, "magnetic_order": "none"}, "measured": ["Measured at an unlisted temperature: a = 6.808 Å, b = 7.206 Å, c = 7.439 Å, α = 115.30°, β = 100.71° and γ = 106.94° (Fleet, American Mineralogist 77, 76, 1992; COD 9001401). The relaxed volume is 1.0% larger. In the measured cell, the relaxed fractional coordinates put every atom within 0.06 Å of its measured place."], "notes_on_the_results": {"notes": ["Relaxed NaSi₃BO₈: space group P-1, 26 atoms in the primitive cell, 11.45 Å³ per atom, 2.75 g/cm³", "Neighbours: Na has 7 O (5 at 2.37 to 2.47 and 2 at 2.81 to 2.86 Å) [1 more O at 3.13 Å]. Si1, Si2 and Si3 have 4 O at 1.61 to 1.66 Å [SiO₄ tetrahedron, angles 103 to 115°]. B has 4 O (1 at 1.45, 1 at 1.48 and 2 at 1.49 Å). O1 has 1 B at 1.49 Å, 1 Si at 1.61 Å (B–O–Si 142°) and 2 Na at 2.43 and 2.47 Å. O2 and O8 have 2 Si at 1.63 to 1.64 Å (135 to 145° apart) and 1 Na at 2.81 to 2.86 Å. O3 and O7 have 1 B at 1.48 to 1.49 Å, 1 Si at 1.61 to 1.62 Å (B–O–Si 135 to 138°) and 1 Na at 2.37 to 2.40 Å. O4 has 2 Si at 1.62 and 1.63 Å (158° apart). O5 has 1 B at 1.45 Å and 1 Si at 1.62 Å (B–O–Si 124°). O6 has 2 Si at 1.65 and 1.66 Å (128° apart) and 1 Na at 2.38 Å. The shortest Na–B distance is 2.97 Å, Si–Si 2.97 Å, Na–Si 3.27 Å and Na–Na 3.58 Å.", "Formation energy: −2.745 eV per atom, from bcc Na (space group Im-3m), Si (space group Fd-3m), α-rhombohedral B (space group R-3m) and O₂ molecules.", "Magnetism: no moments survive from a start with parallel spins.", "Band gap (rev-vdW-DF2): 5.17 eV, indirect, from the zone-boundary point k = (0.5, −0.5, 0) to Γ. The least direct gap is 5.28 eV, at Γ. Here k is in the reciprocal axes of the conventional cell."]}, "run_times": {"this_calculation": ["The learned potential PET-MAD, first guess at the structure, which DFT may not use (26 atoms): 19 s on 4 vCPUs (Intel Xeon).", "VASP, rev-vdW-DF2 single point, 2 runs (26 atoms): 90 s (3×3×3 k-mesh, spin-polarised, light settings) and 2.5 min (80 k-points) on 32 vCPUs (AMD EPYC).", "The learned potential PET-OMat, finite-difference Hessian to precondition DFT's relaxation (26 atoms): 17 s on 4 vCPUs (AMD EPYC).", "VASP, rev-vdW-DF2 relaxation (26 atoms, 3×3×3 k-mesh, 3 steps): 3.5 min on 32 vCPUs (AMD EPYC).", "VASP, rev-vdW-DF2 single point with band energies (26 atoms, 36 k-points, bands at 184 k-points): 5.1 min on 32 vCPUs (AMD EPYC).", "Together these used 6.8 vCPU-hours."]}}